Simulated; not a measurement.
{"formula": "Ti2RhPt5", "space_group": "Pbam", "property": "orbital make-up of the electronic states", "method": {"name": "r²SCAN, with Löwdin's projections of the states", "program": "our DFT code", "known_error": "In our tests on 61 crystals, our DFT code and VASP agreed within 0.05 eV on a centre and 1 point on a share nine times in ten, but another choice of orbitals often changes a share by 10 to 60% of itself, and typically moves a centre by 0.1 eV, or by 0.3 for an early metal's d and 0.7 for a metal's p."}, "notes": ["Our DFT code projects the states on free atoms' orbitals, made orthogonal by Löwdin's method, and our own script averages over energy, so counts and shares are approximate.", "A shell's centre is the mean energy of the middle 80% of its filled states, over all its element's atoms, and its marks are the means around their 10% and 90% points. Its count includes its share of the bonds, so a formally empty shell has one too.", "Energies are from the Fermi level, and states are counted down to −12 eV, or −17 for Ti 3d. A shell may have gaps between its marks, so its centre is a mean and needn't be a level. Weight in a distant band can pull a mark far out, and the centre too.", "Densities of states are of both spins, and are converged to about 5%, except beside narrow peaks and in dips. Those at the Fermi level are averaged over about 0.1 eV, so beside a steep edge they take in its tail.", "The rest of the states lies in shells that aren't named, such as most elements' outer s, or in no orbital, as between the atoms. Most metals' empty p shells aren't projected on, so their neighbours' counts and shares take in part of that weight.", "These states are calculated without spin–orbit coupling, which would split Pt 5d."], "values": {"filled_shells": {"Ti 3d": {"electrons_per_atom": 2.7, "centre_eV": -3.14, "lower_mark_eV": -6.1, "upper_mark_eV": -1.0}, "Rh 4d": {"electrons_per_atom": 8.3, "centre_eV": -2.92, "lower_mark_eV": -5.7, "upper_mark_eV": -0.9}, "Pt 5d": {"electrons_per_atom": 8.9, "centre_eV": -3.99, "lower_mark_eV": -6.2, "upper_mark_eV": -1.5}}, "states_at_the_fermi_level_per_eV_per_atom": 0.45, "mean_states_per_eV_per_atom_in_ranges_from_the_fermi_level": {"−1.5 to 0 eV": 0.7, "−0.3 to 0 eV": 0.57, "0 to 0.3 eV": 0.31, "0 to 1.5 eV": 1.15}, "shares_at_the_fermi_level_percent": {"Pt 5d": 65, "Rh 4d": 22, "Ti 3d": 9, "the rest": 4}, "states_at_the_fermi_level_per_eV_per_atom_of_its_element": {"Ti 3d": 0.17, "Rh 4d": 0.8, "Pt 5d": 0.47}}, "structure": {"cell": {"a": 5.527, "b": 11.058, "c": 3.886}, "sites": [["Ti", "4g", 0.2412, 0.1217, 0], ["Rh", "2b", 0, 0, 0.5], ["Pt", "2d", 0, 0.5, 0.5], ["Pt", "4g", 0.2492, 0.8764, 0], ["Pt", "4h", 0.0032, 0.7505, 0.5]], "relaxed_in": "r²SCAN", "starting_structure": "a calculated one from the Alexandria database"}, "ground_state": {"method": "r²SCAN", "program": "our DFT code", "energy_above_hull_meV_per_atom": 0, "magnetic_order": "none"}, "notes_on_the_results": {"notes": ["Within 1.5 eV of the Fermi level the density of states, per eV and atom and averaged over about 0.1 eV, is highest (2.14) at +0.90 eV. Within 1.5 eV of the Fermi level it is lowest (0.24) at +0.30 eV."]}, "run_times": {"this_property": ["Our DFT code, r²SCAN single point with density of states (16 atoms, 252 k-points, 1,224-point k-mesh for the density of states): 98 s on 16 vCPUs (Intel Xeon)."]}}